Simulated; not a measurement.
{"formula": "Y3PdAl2", "space_group": "P4/mmm", "property": "Bader charges", "method": {"name": "r²SCAN, with Bader's analysis of the density", "program": "our DFT code", "known_error": "In our tests on over 100 crystals, our DFT code's and VASP's mean charges of an element differed by 0.01 e in the median, and by about 0.3 e at most, in perchlorates, where our DFT code's match a calculation with all the electrons."}, "notes": ["Sites are numbered by element in the order of the structure's list, and are given only where an element's atoms differ by 0.05 e or more.", "A Bader charge is not an oxidation state: in a salt it's usually smaller, and in an alloy it also counts how the atoms share the space.", "Our own script averages the atoms' charges, and gives any maximum of the density on a bond between two like atoms of a non-metal or metalloid to those atoms.", "Electrons between the atoms, as in an electride, count as an atom's unless the density has a maximum there."], "structure": {"cell": {"a": 3.563, "c": 10.773}, "sites": [["Y", "1a", 0, 0, 0], ["Y", "2g", 0, 0, 0.3427], ["Pd", "1d", 0.5, 0.5, 0.5], ["Al", "2h", 0.5, 0.5, 0.1703]], "relaxed_in": "r²SCAN", "starting_structure": "a calculated one from the Alexandria database"}, "values": {"mean_charges_e": {"Y": 1.47, "Pd": -1.75, "Al": -1.32}, "charges_of_unlike_sites_e": {"Y1": 1.35, "Y2": 1.52}, "mean_basin_volumes_Å3": {"Y": 16.9, "Pd": 28.3, "Al": 28.9}}, "ground_state": {"method": "r²SCAN", "program": "our DFT code", "energy_above_hull_meV_per_atom": 42, "magnetic_order": "none"}, "run_times": {"this_property": ["Our DFT code, r²SCAN single point with Bader charges (6 atoms, 600 k-points): 11 s on 4 vCPUs (AMD EPYC)."]}}